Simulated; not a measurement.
{"formula": "Sc6FeBi2", "space_group": "P-62m", "property": "relaxed structure and formation energy", "method": {"name": "r²SCAN", "program": "our DFT code", "known_error": "On magnetic metals in our tests, it missed measured formation enthalpies by 0.08 eV per atom and volumes by 2% on average. Its competing phases and elements may have used one too. Put on one zero, their energies agreed within 0.13 meV per atom in nine of ten, but about one magnetic run in fifty ended in another state."}, "notes": ["A learned potential took the relaxation's first steps, and DFT finished it. No distortion of lower symmetry was looked for, except any that an order of spins or orbitals brings, so the crystal may be unstable against one.", "The values with spin–orbit coupling rest on a further run, with no atom moved and the spins started along c. All the others leave it out. In our tests on six compounds, our DFT code and VASP differed by 0.01 eV per atom on average in the coupling's effect on the formation energy.", "The hull is built from a list of measured and predicted phases of these elements, in the same method. Most of those were relaxed by a learned potential and then loosely by DFT, which in a few left the potential's cell as it was.", "In our tests the cohesive energies of 22 transition metals missed by 0.4 eV per atom on average, and a compound carries its elements' errors in proportion.", "Without spin–orbit coupling, which lowers free atoms of Tl, Pb, Bi and Po, the cohesive energy is too high.", "The states at the Fermi level are averaged over about 0.1 eV.", "A label such as Sc1 counts that element's sites, in the structure's order.", "Our list of phases has no other structure of this formula, so none was compared.", "r²SCAN puts the magnetic metals Cr, Fe and Co too low in energy beside many of their compounds, so one that has been made can seem unstable, most of all where that element is among its competing phases. In our tests, the formation energies of CoSb, Co₂P, Zr₂Co, HfCo₂, FeGe, FeSi and Cr₃Si lay about 0.1 to 0.2 eV per atom above measured ones, but those of Pt's alloys with Cr or Fe (CrPt₃, FePt, FePt₃ and Fe₃Pt) lay about as far below.", "r²SCAN can give a metal moments that are too large, or that the real one lacks, and can choose the wrong order."], "caution": "Some of these results are doubtful; see the notes after them.", "structure": {"cell": {"a": 7.759, "c": 3.985}, "sites": [["Sc", "3f", 0.3849, 0, 0], ["Sc", "3g", 0.7674, 0, 0.5], ["Fe", "1a", 0, 0, 0], ["Bi", "2d", "1/3", "2/3", 0.5]], "relaxed_in": "r²SCAN", "before_relaxation": {"source": "a calculated one, made by putting other elements into a structure from the Materials Project or the Crystallography Open Database and relaxing it with the learned potential PET-OMat", "space_group": "P-62m", "cell": {"a": 7.798, "c": 3.935}, "sites": [["Sc", "3f", 0.3802, 0, 0], ["Sc", "3g", 0.771, 0, 0.5], ["Fe", "1a", 0, 0, 0], ["Bi", "2d", "1/3", "2/3", 0.5]]}}, "values": {"formation_energy_eV_per_atom": -0.457, "energy_above_hull_meV_per_atom": 11, "cohesive_energy_eV_per_atom": 4.17, "band_gap_eV": 0.0, "states_at_fermi_level_per_eV_per_atom": 0.66, "unenhanced_sommerfeld_coefficient_mJ_per_K2_per_mol_of_atoms": 1.55, "density_g_per_cm3": 5.94, "volume_Å3_per_atom": 23.09, "magnetic_order": "ferromagnetic", "kind_of_order_is_decided_in_this_method": false, "net_moment_μB_per_formula_unit": 0.81, "formation_energy_with_spin_orbit_eV_per_atom": -0.437, "band_gap_with_spin_orbit_eV": 0.0, "states_at_fermi_level_with_spin_orbit_per_eV_per_atom": 0.65, "dimensions_of_bonding": 3, "is_polar": false, "nearest_neighbours_Å": {"Sc–Fe": 2.69, "Sc–Bi": 3.05}, "neighbours": {"Sc1": "1 Fe at 2.99 Å, 4 Bi at 3.13 Å and 6 Sc (4 at 3.28 and 2 at 3.57 Å)", "Sc2": "2 Fe at 2.69 Å (96° apart), 2 Bi at 3.05 Å and 8 Sc (2 at 3.13, 4 at 3.28 and 2 at 3.57 Å)", "Fe": "9 Sc (6 at 2.69 and 3 at 2.99 Å) [tricapped trigonal prism]", "Bi": "9 Sc (3 at 3.05 and 6 at 3.13 Å)"}, "shortest_distances_of_other_pairs_Å": {"Fe–Fe": 3.98, "Bi–Bi": 3.98}, "lowest_mixture_of_other_formulas": [{"formula": "Sc2Bi", "space_group": "P4/nmm", "share_of_atoms": 0.667, "formation_energy_eV_per_atom": -0.66, "structure_is_by_analogy": true}, {"formula": "ScFe2", "space_group": "Fd-3m", "share_of_atoms": 0.167, "formation_energy_eV_per_atom": -0.164, "structure_is_from": "the Materials Project"}, {"formula": "Sc", "share_of_atoms": 0.167}], "energy_above_that_mixture_meV_per_atom": 11}, "notes_on_the_results": {"notes": ["The formation energy is relative to hcp Sc (ferromagnetic in r²SCAN, unlike the real metal; the moments lower that metal by about 40 meV per Sc atom), ferromagnetic bcc Fe and rhombohedral Bi.", "The relaxed crystal is itself among the listed phases, one built by analogy with a form of Sc₆FeSb₂.", "The magnetic order is undecided, since the lowest states are too close to rank with confidence."]}, "run_times": {"relaxation_and_ground_state": ["Our DFT code, r²SCAN single point, 5 runs (9 atoms): from 19 s (54 k-points, spin-polarised) to 51 s (480 k-points, spin-polarised, light settings) on 4 vCPUs (AMD EPYC), summing to 2.6 min.", "Our DFT code, r²SCAN single point, 8 runs (spin-polarised): from 21 s (18 atoms, 5×5×5 k-mesh, light settings) to 5.7 min (36 atoms, 120 k-points, light settings) on 16 vCPUs (AMD EPYC), summing to 15 min.", "Our DFT code, r²SCAN relaxation, 2 runs (spin-polarised): 29 s (9 atoms, 250 k-points, 6 steps) and 6.2 min (36 atoms, 56 k-points, 8 steps) on 16 vCPUs (AMD EPYC).", "Our DFT code, r²SCAN single point with band energies (9 atoms, 624 k-points, bands at 128 k-points, spin-polarised): 42 s on 16 vCPUs (AMD EPYC).", "Our DFT code, r²SCAN single point with density of states (9 atoms, 128 k-points, 1,024-point k-mesh for the density of states, spin-polarised): 18 s on 16 vCPUs (AMD EPYC).", "Our DFT code, r²SCAN+SOC single point with density of states (9 atoms, 128 k-points, 1,024-point k-mesh for the density of states): 2.2 min on 16 vCPUs (AMD EPYC).", "Together these used 6.9 vCPU-hours."]}}